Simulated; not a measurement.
{"formula": "Tl3Sc3ZrTe8", "space_group": "R-3m", "property": "relaxed structure and formation energy", "method": {"name": "r²SCAN+rVV10", "program": "our DFT code"}, "notes": ["A learned potential took the relaxation's first steps, and DFT finished it. No distortion of lower symmetry was looked for, except any that an order of spins or orbitals brings, so the crystal may be unstable against one.", "The values with spin–orbit coupling rest on a further run, with no atom moved. All the others leave it out. In our tests on six compounds, our DFT code and VASP differed by 0.01 eV per atom on average in the coupling's effect on the formation energy. The states at the Fermi level that it has with the coupling are averaged over about 0.1 eV.", "The hull is built from a list of measured and predicted phases of these elements, in the same method. Most of those were relaxed by a learned potential and then loosely by DFT, which in a few left the potential's cell as it was.", "In our tests the cohesive energies of 22 transition metals missed by 0.4 eV per atom on average, and a compound carries its elements' errors in proportion.", "Without spin–orbit coupling, which lowers free atoms of Tl, Pb, Bi and Po, the cohesive energy is too high.", "A label such as Te1 counts that element's sites, in the structure's order.", "Our list of phases has no other structure of this formula, so none was compared.", "With spin–orbit coupling a gap in r²SCAN+rVV10 is usually too narrow, so it needn't be nearer the real one than the gap without."], "caution": "Some of these results are doubtful; see the notes after them.", "structure": {"cell": {"a": 8.335, "c": 24.3}, "sites": [["Tl", "9d", 0.5, 0, 0.5], ["Sc", "9e", 0.5, 0, 0], ["Zr", "3a", 0, 0, 0], ["Te", "6c", 0, 0, 0.2651], ["Te", "18h", 0.1662, 0.8338, 0.5976]], "relaxed_in": "r²SCAN+rVV10", "before_relaxation": {"source": "a calculated one from the Alexandria database", "space_group": "R-3m", "cell": {"a": 8.379, "c": 24.756}, "sites": [["Tl", "9d", 0.5, 0, 0.5], ["Sc", "9e", 0.5, 0, 0], ["Zr", "3a", 0, 0, 0], ["Te", "6c", 0, 0, 0.2657], ["Te", "18h", 0.1665, 0.8335, 0.5985]]}}, "values": {"formation_energy_eV_per_atom": -1.063, "energy_above_hull_meV_per_atom": 12, "cohesive_energy_eV_per_atom": 4.11, "band_gap_eV": 0.14, "gap_is_direct": true, "least_direct_gap_eV": 0.14, "density_g_per_cm3": 6.34, "volume_Å3_per_atom": 32.49, "magnetic_order": "none", "formation_energy_with_spin_orbit_eV_per_atom": -1.03, "band_gap_with_spin_orbit_eV": 0.0, "states_at_fermi_level_with_spin_orbit_per_eV_per_atom": 0.03, "dimensions_of_bonding": 3, "is_polar": false, "nearest_neighbours_Å": {"Sc–Te": 2.92, "Zr–Te": 2.94, "Tl–Te": 3.38}, "neighbours": {"Tl": "6 Te (4 at 3.38 and 2 at 3.39 Å) [TlTe₆ octahedron, angles 76 to 104°]", "Sc": "6 Te (2 at 2.92 and 4 at 2.93 Å) [ScTe₆ octahedron]", "Zr": "6 Te at 2.94 Å [ZrTe₆ octahedron]", "Te1": "3 Sc at 2.92 Å and 3 Tl at 3.39 Å", "Te2": "2 Sc at 2.93 Å, 1 Zr at 2.94 Å and 2 Tl at 3.38 Å"}, "lowest_mixture_of_other_formulas": [{"formula": "TlScTe2", "space_group": "R-3m", "share_of_atoms": 0.8, "formation_energy_eV_per_atom": -1.079, "structure_is_from": "the Materials Project"}, {"formula": "ZrTe2", "space_group": "P-3m1", "share_of_atoms": 0.2, "formation_energy_eV_per_atom": -1.057, "structure_is_from": "the Materials Project"}], "energy_above_that_mixture_meV_per_atom": 12}, "notes_on_the_results": {"notes": ["With a gap as narrow as this crystal's, r²SCAN+rVV10 can put the wrong valley lowest, as it does in Ge.", "Through its 6 Te, Tl shares edges with 4 Tl, 4 Sc and 2 Zr, and corners with 6 Sc. Through its 6 Te, Sc shares edges with 4 Tl, 4 Sc and 2 Zr, and corners with 6 Tl. Through its 6 Te, Zr shares edges with 6 Tl and 6 Sc.", "The formation energy is relative to hcp Tl, hcp Sc (ferromagnetic in r²SCAN+rVV10, unlike the real metal; the moments lower that metal by about 40 meV per Sc atom), ω-Zr (lower in r²SCAN+rVV10 than its usual form) and trigonal Te.", "No lower state came from starting with parallel or opposed spins.", "The band gap is direct, at the zone-boundary point k = (0, 0, 1.5). Here k is in the reciprocal axes of the conventional cell.", "With spin–orbit coupling it has no gap, as the valence and conduction bands touch.", "In r²SCAN+rVV10, a gap as narrow as this crystal's is often half the real one, or less."], "on_the_method": {"known_error": "On compounds with a large volume per atom in our tests, it missed measured formation enthalpies by 0.06 eV per atom and volumes by 1.7% on average. Its competing phases and elements may have used any of our builds. Put on one zero, their energies agreed within 0.13 meV per atom in nine of ten, but about one magnetic run in fifty ended in another state."}}, "run_times": {"relaxation_and_ground_state": ["The learned potential PET-MAD, first guess at the structure, which DFT may not use (15 atoms): 12 s on 4 vCPUs (AMD EPYC).", "Our DFT code, r²SCAN+rVV10 single point, 7 runs (15 atoms): from 9 s (36 k-points, light settings) to 21 s (25 k-points, spin-polarised) on 4 vCPUs (Intel Xeon), summing to 99 s.", "Our DFT code, r²SCAN+rVV10 single point, 4 runs: from 5 s (15 atoms, 128 k-points) to 42 s (30 atoms, 16 k-points, spin-polarised, light settings) on 16 vCPUs, summing to 82 s.", "Our DFT code, r²SCAN+rVV10 relaxation, 2 runs (15 atoms): 12 s (108 k-points, 2 steps) and 20 s (50 k-points, 6 steps) on 16 vCPUs (Intel Xeon).", "Our DFT code, r²SCAN+rVV10 single point with band energies, 2 runs (15 atoms, 4×4×4 k-mesh): 10 s (bands at 12 k-points) and 28 s (bands at 50 k-points) on 16 vCPUs (Intel Xeon).", "Our DFT code, r²SCAN+rVV10+SOC single point with band energies (15 atoms, 25 k-points, bands at 10 k-points): 17 s on 16 vCPUs (Intel Xeon).", "Our DFT code, r²SCAN+rVV10+SOC single point with density of states (15 atoms, 50 k-points, 400-point k-mesh for the density of states): 2.6 min on 16 vCPUs (AMD EPYC).", "Together these used 94 vCPU-minutes."]}}